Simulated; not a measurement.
{"formula": "PtAg5", "space_group": "Cmmm", "property": "electric field gradients and quadrupole couplings", "method": {"name": "r²SCAN", "program": "dft", "known_error": "These runs use's own PAW data, which differ from the ground state's."}, "notes": ["The gradients are for atoms at rest. Vzz is the tensor's principal value of largest size. A site's number counts its element's sites in the structure's order.", "Spin–orbit coupling is left out, which can move the gradients at and beside Pt. In our tests it moved some heavy elements' by next to nothing, and Bi's in Bi₂Se₃ by over half.", "We haven't compared a gradient at Pt with measurement, so the known error doesn't cover it."], "caution": "Some of these results are doubtful; see the notes after them.", "structure": {"cell": {"a": 4.079, "b": 12.133, "c": 4.083}, "sites": [["Pt", "2a", 0, 0, 0], ["Ag", "2c", 0.5, 0, 0.5], ["Ag", "4i", 0, 0.3344, 0], ["Ag", "4j", 0, 0.1645, 0.5]], "relaxed_in": "r²SCAN", "starting_structure": "a calculated one from the Alexandria database"}, "values": {"sites": {"Pt": {"Vzz_1e21_V_per_m2": -1.1, "asymmetry": 0.78, "Vzz_axis": "along a"}, "Ag1": {"Vzz_1e21_V_per_m2": 5.27, "asymmetry": 0.01}, "Ag2": {"Vzz_1e21_V_per_m2": 3.41, "asymmetry": 0.18}, "Ag3": {"Vzz_1e21_V_per_m2": 2.82, "asymmetry": 0.51}}}, "ground_state": {"method": "r²SCAN", "program": "dft", "energy_above_hull_meV_per_atom": 14, "magnetic_order": "none"}, "notes_on_the_results": {"notes": ["At Pt, a coarser mesh of k-points changes the gradient by 14%.", "By Löwdin's projections in the DFT code, Pt's d orbitals hold 9.37 electrons, and dxy + dx²−y² − (dxz + dyz)/2 − dz² is 0.00, with z along the axis of Vzz. These counts move charge from anions to cations, so they compare only between sites with like neighbours, and to about 0.03 electron. A positive imbalance makes Vzz more positive, but uneven p orbitals, which aren't counted, often outweigh it.", "The gradient at Pt is what is left of large parts that cancel.", "At Ag1, Ag2 and Ag3, a coarser mesh of k-points may change the gradient by up to a quarter, or by 0.04 × 10²¹ V/m² where it is small."]}, "run_times": {"this_property": ["r²SCAN single point with electric field gradients (6 atoms, 3,900 k-points): 61 s on 4 vCPUs (Intel Xeon).", "r²SCAN single point with electric field gradients on a coarser k-mesh as a check (6 atoms, 1,920 k-points): 66 s on 4 vCPUs (Intel Xeon).", "r²SCAN single point (6 atoms, 864 k-points): 36 s on 4 vCPUs (Intel Xeon).", "Together these used 11 vCPU-minutes."]}}